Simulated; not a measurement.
{"series": "the vacancy at site 266 in a stack of monoclinic HfO₂(001) on amorphous SiO₂, and in stacks of the same bonding, by the share of Zr among Hf and Zr", "what_changes": "the share of Zr among Hf and Zr", "about": "These values are gathered from the members' own records, and the series may have further members that aren't given here. A pair of members is compared in the methods that have both. The methods disagree on it if two put it in opposite orders, each by more than any stated margin, and it's otherwise too close to tell if one is within that margin. Signs are counted likewise. A percentage is null where the mean size is within the margin. Agreement between methods doesn't show that they're right.", "quantities": [{"quantity": "the level +2/+1, in eV over the valence edge that each member names", "methods_and_checks": ["Plane-wave PAW DFT, with waves that fade out about a cutoff of 510 eV and end at 561, the one k-point (¼, ¼, ¼) and 0.01 eV of Gaussian smearing. The meta-GGA r²SCAN and the screened hybrid HSE06 each relaxed all the atoms, at a fixed lattice. Each cell is a periodic stack of 200 to 350 atoms or so, and a charge's images are corrected for in a model of layered dielectrics. Each charge has the lowest form that a search found near that site with the charge kept at the defect. Where a level lies outside the stack's gap, one of its charges is only metastable, and may lie several eV over a form that gives its carrier to the bands. A layer's band edges are calculated apart, in the same functional on a k-mesh, and lined up by the potential at its inner atoms. They are the bulk material's, and lack a thin layer's confinement, though a monolayer's are those of the lone sheet. A crystal's have r²SCAN's shift from spin–orbit coupling, which nothing else has, and a glass's lie in the tails of its bands. Against 10 measured levels of dangling bonds at Si and SiC under SiO₂, HSE06 was 0.58 eV off on average (28% of the gap). That failed our check, as it did no better between like cases than predicting no change. On Si its +1/0 levels were on average 0.31 eV too low (28%), and its 0/−1 levels 0.13 eV too high (12%). On SiC those of a C adatom over a second-layer C, which may not be the measured centre, were 2.01 eV too high (62%). Against 46 measured levels of main-group defects in bulk crystals, placed in the middle of such stacks' channels, HSE06 gave a value for 43, and was 0.13 eV off on average (7% of the gap). That missed our marks, but beat predicting no change between like cases. Against 24 measured levels of transition metals placed likewise, HSE06 was 0.18 eV off on average (13% of the gap). That passed our check. Against 9 measured levels in insulators, which are less surely assigned, HSE06 gave a value for 7, and was 0.54 eV off on average (8% of the insulator's calculated gap), mostly too low. That missed our marks, but beat predicting no change between like cases. Against 36 measured valence offsets at insulators, HSE06 was 0.73 eV off on average (36% of their size), mostly too low. That missed our marks, but beat predicting no change between like cases. HSE06's isotropic hyperfine couplings were a median of 22% from 9 measured ones. That missed our marks, but beat predicting no change between like cases."], "members": [{"member": "0%: a vacancy of O, 0.6 Å into the amorphous SiO₂ from interface 1, monoclinic HfO₂(001) under amorphous SiO₂ (at O266, which was bonded to one Hf and one Si), from the valence edge of monoclinic HfO₂", "note": "In HSE06 these two charges are never the lowest together. In charge −1 the atoms ended in different forms in HSE06 and r²SCAN, so part of their difference is one of structure."}, {"member": "100%: a vacancy of O, 0.6 Å into the amorphous SiO₂ from interface 1, monoclinic ZrO₂(001) under amorphous SiO₂ (at O266, which was bonded to one Si and one Zr), from the valence edge of monoclinic ZrO₂", "note": "In HSE06 these two charges are never the lowest together."}]}, {"quantity": "the level +2/0, in eV over the valence edge that each member names", "methods_and_checks": ["Plane-wave PAW DFT, with waves that fade out about a cutoff of 510 eV and end at 561, the one k-point (¼, ¼, ¼) and 0.01 eV of Gaussian smearing. The meta-GGA r²SCAN and the screened hybrid HSE06 each relaxed all the atoms, at a fixed lattice. Each cell is a periodic stack of 200 to 350 atoms or so, and a charge's images are corrected for in a model of layered dielectrics. Each charge has the lowest form that a search found near that site with the charge kept at the defect. Where a level lies outside the stack's gap, one of its charges is only metastable, and may lie several eV over a form that gives its carrier to the bands. A layer's band edges are calculated apart, in the same functional on a k-mesh, and lined up by the potential at its inner atoms. They are the bulk material's, and lack a thin layer's confinement, though a monolayer's are those of the lone sheet. A crystal's have r²SCAN's shift from spin–orbit coupling, which nothing else has, and a glass's lie in the tails of its bands. Against 10 measured levels of dangling bonds at Si and SiC under SiO₂, HSE06 was 0.58 eV off on average (28% of the gap). That failed our check, as it did no better between like cases than predicting no change. On Si its +1/0 levels were on average 0.31 eV too low (28%), and its 0/−1 levels 0.13 eV too high (12%). On SiC those of a C adatom over a second-layer C, which may not be the measured centre, were 2.01 eV too high (62%). Against 46 measured levels of main-group defects in bulk crystals, placed in the middle of such stacks' channels, HSE06 gave a value for 43, and was 0.13 eV off on average (7% of the gap). That missed our marks, but beat predicting no change between like cases. Against 24 measured levels of transition metals placed likewise, HSE06 was 0.18 eV off on average (13% of the gap). That passed our check. Against 9 measured levels in insulators, which are less surely assigned, HSE06 gave a value for 7, and was 0.54 eV off on average (8% of the insulator's calculated gap), mostly too low. That missed our marks, but beat predicting no change between like cases. Against 36 measured valence offsets at insulators, HSE06 was 0.73 eV off on average (36% of their size), mostly too low. That missed our marks, but beat predicting no change between like cases. HSE06's isotropic hyperfine couplings were a median of 22% from 9 measured ones. That missed our marks, but beat predicting no change between like cases."], "members": [{"member": "0%: a vacancy of O, 0.6 Å into the amorphous SiO₂ from interface 1, monoclinic HfO₂(001) under amorphous SiO₂ (at O266, which was bonded to one Hf and one Si), from the valence edge of monoclinic HfO₂", "note": "In charge −1 the atoms ended in different forms in HSE06 and r²SCAN, so part of their difference is one of structure.", "HSE06": 4.13, "HISS": 4.78, "TASK": 3.74, "r²SCAN": 3.35}, {"member": "100%: a vacancy of O, 0.6 Å into the amorphous SiO₂ from interface 1, monoclinic ZrO₂(001) under amorphous SiO₂ (at O266, which was bonded to one Si and one Zr), from the valence edge of monoclinic ZrO₂", "HSE06": 4.23, "HISS": 4.88, "TASK": 3.72, "r²SCAN": 3.45}], "agreement": {"margin": 0.05, "HISS against HSE06": {"on_each_member's_sign": {"agree": 2, "disagree": 0}, "on_each_pair's_order": {"agree": 1, "disagree": 0}, "mean_difference": 0.65, "mean_absolute_difference_as_percent_of_the_mean_size": 15.6, "mean_absolute_difference_in_changes_between_members_as_percent_of_their_mean_size": 0.0}, "TASK against HSE06": {"on_each_member's_sign": {"agree": 2, "disagree": 0}, "on_each_pair's_order": {"agree": 0, "disagree": 0, "too_close_to_tell": 1}, "mean_difference": -0.45, "mean_absolute_difference_as_percent_of_the_mean_size": 10.8, "mean_absolute_difference_in_changes_between_members_as_percent_of_their_mean_size": 120.0}, "r²SCAN against HSE06": {"on_each_member's_sign": {"agree": 2, "disagree": 0}, "on_each_pair's_order": {"agree": 1, "disagree": 0}, "mean_difference": -0.78, "mean_absolute_difference_as_percent_of_the_mean_size": 18.7, "mean_absolute_difference_in_changes_between_members_as_percent_of_their_mean_size": 0.0}}}, {"quantity": "the level +1/0, in eV over the valence edge that each member names", "methods_and_checks": ["Plane-wave PAW DFT, with waves that fade out about a cutoff of 510 eV and end at 561, the one k-point (¼, ¼, ¼) and 0.01 eV of Gaussian smearing. The meta-GGA r²SCAN and the screened hybrid HSE06 each relaxed all the atoms, at a fixed lattice. Each cell is a periodic stack of 200 to 350 atoms or so, and a charge's images are corrected for in a model of layered dielectrics. Each charge has the lowest form that a search found near that site with the charge kept at the defect. Where a level lies outside the stack's gap, one of its charges is only metastable, and may lie several eV over a form that gives its carrier to the bands. A layer's band edges are calculated apart, in the same functional on a k-mesh, and lined up by the potential at its inner atoms. They are the bulk material's, and lack a thin layer's confinement, though a monolayer's are those of the lone sheet. A crystal's have r²SCAN's shift from spin–orbit coupling, which nothing else has, and a glass's lie in the tails of its bands. Against 10 measured levels of dangling bonds at Si and SiC under SiO₂, HSE06 was 0.58 eV off on average (28% of the gap). That failed our check, as it did no better between like cases than predicting no change. On Si its +1/0 levels were on average 0.31 eV too low (28%), and its 0/−1 levels 0.13 eV too high (12%). On SiC those of a C adatom over a second-layer C, which may not be the measured centre, were 2.01 eV too high (62%). Against 46 measured levels of main-group defects in bulk crystals, placed in the middle of such stacks' channels, HSE06 gave a value for 43, and was 0.13 eV off on average (7% of the gap). That missed our marks, but beat predicting no change between like cases. Against 24 measured levels of transition metals placed likewise, HSE06 was 0.18 eV off on average (13% of the gap). That passed our check. Against 9 measured levels in insulators, which are less surely assigned, HSE06 gave a value for 7, and was 0.54 eV off on average (8% of the insulator's calculated gap), mostly too low. That missed our marks, but beat predicting no change between like cases. Against 36 measured valence offsets at insulators, HSE06 was 0.73 eV off on average (36% of their size), mostly too low. That missed our marks, but beat predicting no change between like cases. HSE06's isotropic hyperfine couplings were a median of 22% from 9 measured ones. That missed our marks, but beat predicting no change between like cases."], "members": [{"member": "0%: a vacancy of O, 0.6 Å into the amorphous SiO₂ from interface 1, monoclinic HfO₂(001) under amorphous SiO₂ (at O266, which was bonded to one Hf and one Si), from the valence edge of monoclinic HfO₂", "note": "In HSE06 these two charges are never the lowest together. In charge −1 the atoms ended in different forms in HSE06 and r²SCAN, so part of their difference is one of structure."}, {"member": "100%: a vacancy of O, 0.6 Å into the amorphous SiO₂ from interface 1, monoclinic ZrO₂(001) under amorphous SiO₂ (at O266, which was bonded to one Si and one Zr), from the valence edge of monoclinic ZrO₂", "note": "In HSE06 these two charges are never the lowest together."}]}, {"quantity": "the level 0/−1, in eV over the valence edge that each member names", "methods_and_checks": ["Plane-wave PAW DFT, with waves that fade out about a cutoff of 510 eV and end at 561, the one k-point (¼, ¼, ¼) and 0.01 eV of Gaussian smearing. The meta-GGA r²SCAN and the screened hybrid HSE06 each relaxed all the atoms, at a fixed lattice. Each cell is a periodic stack of 200 to 350 atoms or so, and a charge's images are corrected for in a model of layered dielectrics. Each charge has the lowest form that a search found near that site with the charge kept at the defect. Where a level lies outside the stack's gap, one of its charges is only metastable, and may lie several eV over a form that gives its carrier to the bands. A layer's band edges are calculated apart, in the same functional on a k-mesh, and lined up by the potential at its inner atoms. They are the bulk material's, and lack a thin layer's confinement, though a monolayer's are those of the lone sheet. A crystal's have r²SCAN's shift from spin–orbit coupling, which nothing else has, and a glass's lie in the tails of its bands. Against 10 measured levels of dangling bonds at Si and SiC under SiO₂, HSE06 was 0.58 eV off on average (28% of the gap). That failed our check, as it did no better between like cases than predicting no change. On Si its +1/0 levels were on average 0.31 eV too low (28%), and its 0/−1 levels 0.13 eV too high (12%). On SiC those of a C adatom over a second-layer C, which may not be the measured centre, were 2.01 eV too high (62%). Against 46 measured levels of main-group defects in bulk crystals, placed in the middle of such stacks' channels, HSE06 gave a value for 43, and was 0.13 eV off on average (7% of the gap). That missed our marks, but beat predicting no change between like cases. Against 24 measured levels of transition metals placed likewise, HSE06 was 0.18 eV off on average (13% of the gap). That passed our check. Against 9 measured levels in insulators, which are less surely assigned, HSE06 gave a value for 7, and was 0.54 eV off on average (8% of the insulator's calculated gap), mostly too low. That missed our marks, but beat predicting no change between like cases. Against 36 measured valence offsets at insulators, HSE06 was 0.73 eV off on average (36% of their size), mostly too low. That missed our marks, but beat predicting no change between like cases. HSE06's isotropic hyperfine couplings were a median of 22% from 9 measured ones. That missed our marks, but beat predicting no change between like cases."], "members": [{"member": "0%: a vacancy of O, 0.6 Å into the amorphous SiO₂ from interface 1, monoclinic HfO₂(001) under amorphous SiO₂ (at O266, which was bonded to one Hf and one Si), from the valence edge of monoclinic HfO₂", "note": "In charge −1 the atoms ended in different forms in HSE06 and r²SCAN, so part of their difference is one of structure.", "HSE06": 5.54, "HISS": 6.17, "TASK": 4.99, "r²SCAN": 4.74}, {"member": "100%: a vacancy of O, 0.6 Å into the amorphous SiO₂ from interface 1, monoclinic ZrO₂(001) under amorphous SiO₂ (at O266, which was bonded to one Si and one Zr), from the valence edge of monoclinic ZrO₂", "HSE06": 4.99, "TASK": 4.73, "r²SCAN": 4.26}]}, {"quantity": "the level −1/−2, in eV over the valence edge that each member names", "methods_and_checks": ["Plane-wave PAW DFT, with waves that fade out about a cutoff of 510 eV and end at 561, the one k-point (¼, ¼, ¼) and 0.01 eV of Gaussian smearing. The meta-GGA r²SCAN and the screened hybrid HSE06 each relaxed all the atoms, at a fixed lattice. Each cell is a periodic stack of 200 to 350 atoms or so, and a charge's images are corrected for in a model of layered dielectrics. Each charge has the lowest form that a search found near that site with the charge kept at the defect. Where a level lies outside the stack's gap, one of its charges is only metastable, and may lie several eV over a form that gives its carrier to the bands. A layer's band edges are calculated apart, in the same functional on a k-mesh, and lined up by the potential at its inner atoms. They are the bulk material's, and lack a thin layer's confinement, though a monolayer's are those of the lone sheet. A crystal's have r²SCAN's shift from spin–orbit coupling, which nothing else has, and a glass's lie in the tails of its bands. Against 10 measured levels of dangling bonds at Si and SiC under SiO₂, HSE06 was 0.58 eV off on average (28% of the gap). That failed our check, as it did no better between like cases than predicting no change. On Si its +1/0 levels were on average 0.31 eV too low (28%), and its 0/−1 levels 0.13 eV too high (12%). On SiC those of a C adatom over a second-layer C, which may not be the measured centre, were 2.01 eV too high (62%). Against 46 measured levels of main-group defects in bulk crystals, placed in the middle of such stacks' channels, HSE06 gave a value for 43, and was 0.13 eV off on average (7% of the gap). That missed our marks, but beat predicting no change between like cases. Against 24 measured levels of transition metals placed likewise, HSE06 was 0.18 eV off on average (13% of the gap). That passed our check. Against 9 measured levels in insulators, which are less surely assigned, HSE06 gave a value for 7, and was 0.54 eV off on average (8% of the insulator's calculated gap), mostly too low. That missed our marks, but beat predicting no change between like cases. Against 36 measured valence offsets at insulators, HSE06 was 0.73 eV off on average (36% of their size), mostly too low. That missed our marks, but beat predicting no change between like cases. HSE06's isotropic hyperfine couplings were a median of 22% from 9 measured ones. That missed our marks, but beat predicting no change between like cases."], "members": [{"member": "0%: a vacancy of O, 0.6 Å into the amorphous SiO₂ from interface 1, monoclinic HfO₂(001) under amorphous SiO₂ (at O266, which was bonded to one Hf and one Si), from the valence edge of monoclinic HfO₂", "note": "In charge −1 the atoms ended in different forms in HSE06 and r²SCAN, so part of their difference is one of structure.", "HSE06": 5.95, "HISS": 6.9, "TASK": 5.88, "r²SCAN": 5.08}, {"member": "100%: a vacancy of O, 0.6 Å into the amorphous SiO₂ from interface 1, monoclinic ZrO₂(001) under amorphous SiO₂ (at O266, which was bonded to one Si and one Zr), from the valence edge of monoclinic ZrO₂", "HSE06": 5.62, "TASK": 5.37}], "agreement": {"margin": 0.05, "TASK against HSE06": {"on_each_member's_sign": {"agree": 2, "disagree": 0}, "on_each_pair's_order": {"agree": 1, "disagree": 0}, "mean_difference": -0.16, "mean_absolute_difference_as_percent_of_the_mean_size": 2.8, "mean_absolute_difference_in_changes_between_members_as_percent_of_their_mean_size": 54.5}}}, {"quantity": "the formation energy of charge +2, in eV, with atoms exchanged with their elements and the Fermi level at the valence edge that each member names", "methods_and_checks": ["Plane-wave PAW DFT, with waves that fade out about a cutoff of 510 eV and end at 561, the one k-point (¼, ¼, ¼) and 0.01 eV of Gaussian smearing. The meta-GGA r²SCAN and the screened hybrid HSE06 each relaxed all the atoms, at a fixed lattice. Each cell is a periodic stack of 200 to 350 atoms or so, and a charge's images are corrected for in a model of layered dielectrics. Each charge has the lowest form that a search found near that site with the charge kept at the defect. Where a level lies outside the stack's gap, one of its charges is only metastable, and may lie several eV over a form that gives its carrier to the bands. A layer's band edges are calculated apart, in the same functional on a k-mesh, and lined up by the potential at its inner atoms. They are the bulk material's, and lack a thin layer's confinement, though a monolayer's are those of the lone sheet. A crystal's have r²SCAN's shift from spin–orbit coupling, which nothing else has, and a glass's lie in the tails of its bands. Against 10 measured levels of dangling bonds at Si and SiC under SiO₂, HSE06 was 0.58 eV off on average (28% of the gap). That failed our check, as it did no better between like cases than predicting no change. On Si its +1/0 levels were on average 0.31 eV too low (28%), and its 0/−1 levels 0.13 eV too high (12%). On SiC those of a C adatom over a second-layer C, which may not be the measured centre, were 2.01 eV too high (62%). Against 46 measured levels of main-group defects in bulk crystals, placed in the middle of such stacks' channels, HSE06 gave a value for 43, and was 0.13 eV off on average (7% of the gap). That missed our marks, but beat predicting no change between like cases. Against 24 measured levels of transition metals placed likewise, HSE06 was 0.18 eV off on average (13% of the gap). That passed our check. Against 9 measured levels in insulators, which are less surely assigned, HSE06 gave a value for 7, and was 0.54 eV off on average (8% of the insulator's calculated gap), mostly too low. That missed our marks, but beat predicting no change between like cases. Against 36 measured valence offsets at insulators, HSE06 was 0.73 eV off on average (36% of their size), mostly too low. That missed our marks, but beat predicting no change between like cases. HSE06's isotropic hyperfine couplings were a median of 22% from 9 measured ones. That missed our marks, but beat predicting no change between like cases."], "members": [{"member": "0%: a vacancy of O, 0.6 Å into the amorphous SiO₂ from interface 1, monoclinic HfO₂(001) under amorphous SiO₂ (at O266, which was bonded to one Hf and one Si), from the valence edge of monoclinic HfO₂", "note": "In charge −1 the atoms ended in different forms in HSE06 and r²SCAN, so part of their difference is one of structure.", "HSE06": -3.0, "HISS": -3.92, "r²SCAN": -1.2}, {"member": "100%: a vacancy of O, 0.6 Å into the amorphous SiO₂ from interface 1, monoclinic ZrO₂(001) under amorphous SiO₂ (at O266, which was bonded to one Si and one Zr), from the valence edge of monoclinic ZrO₂", "HSE06": -3.23, "HISS": -4.14, "r²SCAN": -1.52}], "agreement": {"margin": 0.05, "all methods": {"on_each_member's_sign": {"agree": 2, "disagree": 0}, "on_each_pair's_order": {"agree": 1, "disagree": 0}}, "HISS against HSE06": {"on_each_member's_sign": {"agree": 2, "disagree": 0}, "on_each_pair's_order": {"agree": 1, "disagree": 0}, "mean_difference": -0.915, "mean_absolute_difference_as_percent_of_the_mean_size": 29.4, "mean_absolute_difference_in_changes_between_members_as_percent_of_their_mean_size": 4.3}, "r²SCAN against HSE06": {"on_each_member's_sign": {"agree": 2, "disagree": 0}, "on_each_pair's_order": {"agree": 1, "disagree": 0}, "mean_difference": 1.75, "mean_absolute_difference_as_percent_of_the_mean_size": 56.3, "mean_absolute_difference_in_changes_between_members_as_percent_of_their_mean_size": 39.1}}}, {"quantity": "the formation energy of charge +1, in eV, with atoms exchanged with their elements and the Fermi level at the valence edge that each member names", "methods_and_checks": ["Plane-wave PAW DFT, with waves that fade out about a cutoff of 510 eV and end at 561, the one k-point (¼, ¼, ¼) and 0.01 eV of Gaussian smearing. The meta-GGA r²SCAN and the screened hybrid HSE06 each relaxed all the atoms, at a fixed lattice. Each cell is a periodic stack of 200 to 350 atoms or so, and a charge's images are corrected for in a model of layered dielectrics. Each charge has the lowest form that a search found near that site with the charge kept at the defect. Where a level lies outside the stack's gap, one of its charges is only metastable, and may lie several eV over a form that gives its carrier to the bands. A layer's band edges are calculated apart, in the same functional on a k-mesh, and lined up by the potential at its inner atoms. They are the bulk material's, and lack a thin layer's confinement, though a monolayer's are those of the lone sheet. A crystal's have r²SCAN's shift from spin–orbit coupling, which nothing else has, and a glass's lie in the tails of its bands. Against 10 measured levels of dangling bonds at Si and SiC under SiO₂, HSE06 was 0.58 eV off on average (28% of the gap). That failed our check, as it did no better between like cases than predicting no change. On Si its +1/0 levels were on average 0.31 eV too low (28%), and its 0/−1 levels 0.13 eV too high (12%). On SiC those of a C adatom over a second-layer C, which may not be the measured centre, were 2.01 eV too high (62%). Against 46 measured levels of main-group defects in bulk crystals, placed in the middle of such stacks' channels, HSE06 gave a value for 43, and was 0.13 eV off on average (7% of the gap). That missed our marks, but beat predicting no change between like cases. Against 24 measured levels of transition metals placed likewise, HSE06 was 0.18 eV off on average (13% of the gap). That passed our check. Against 9 measured levels in insulators, which are less surely assigned, HSE06 gave a value for 7, and was 0.54 eV off on average (8% of the insulator's calculated gap), mostly too low. That missed our marks, but beat predicting no change between like cases. Against 36 measured valence offsets at insulators, HSE06 was 0.73 eV off on average (36% of their size), mostly too low. That missed our marks, but beat predicting no change between like cases. HSE06's isotropic hyperfine couplings were a median of 22% from 9 measured ones. That missed our marks, but beat predicting no change between like cases."], "members": [{"member": "0%: a vacancy of O, 0.6 Å into the amorphous SiO₂ from interface 1, monoclinic HfO₂(001) under amorphous SiO₂ (at O266, which was bonded to one Hf and one Si), from the valence edge of monoclinic HfO₂", "note": "In charge −1 the atoms ended in different forms in HSE06 and r²SCAN, so part of their difference is one of structure."}, {"member": "100%: a vacancy of O, 0.6 Å into the amorphous SiO₂ from interface 1, monoclinic ZrO₂(001) under amorphous SiO₂ (at O266, which was bonded to one Si and one Zr), from the valence edge of monoclinic ZrO₂"}]}, {"quantity": "the formation energy of charge 0, in eV, with atoms exchanged with their elements", "methods_and_checks": ["Plane-wave PAW DFT, with waves that fade out about a cutoff of 510 eV and end at 561, the one k-point (¼, ¼, ¼) and 0.01 eV of Gaussian smearing. The meta-GGA r²SCAN and the screened hybrid HSE06 each relaxed all the atoms, at a fixed lattice. Each cell is a periodic stack of 200 to 350 atoms or so, and a charge's images are corrected for in a model of layered dielectrics. Each charge has the lowest form that a search found near that site with the charge kept at the defect. Where a level lies outside the stack's gap, one of its charges is only metastable, and may lie several eV over a form that gives its carrier to the bands. A layer's band edges are calculated apart, in the same functional on a k-mesh, and lined up by the potential at its inner atoms. They are the bulk material's, and lack a thin layer's confinement, though a monolayer's are those of the lone sheet. A crystal's have r²SCAN's shift from spin–orbit coupling, which nothing else has, and a glass's lie in the tails of its bands. Against 10 measured levels of dangling bonds at Si and SiC under SiO₂, HSE06 was 0.58 eV off on average (28% of the gap). That failed our check, as it did no better between like cases than predicting no change. On Si its +1/0 levels were on average 0.31 eV too low (28%), and its 0/−1 levels 0.13 eV too high (12%). On SiC those of a C adatom over a second-layer C, which may not be the measured centre, were 2.01 eV too high (62%). Against 46 measured levels of main-group defects in bulk crystals, placed in the middle of such stacks' channels, HSE06 gave a value for 43, and was 0.13 eV off on average (7% of the gap). That missed our marks, but beat predicting no change between like cases. Against 24 measured levels of transition metals placed likewise, HSE06 was 0.18 eV off on average (13% of the gap). That passed our check. Against 9 measured levels in insulators, which are less surely assigned, HSE06 gave a value for 7, and was 0.54 eV off on average (8% of the insulator's calculated gap), mostly too low. That missed our marks, but beat predicting no change between like cases. Against 36 measured valence offsets at insulators, HSE06 was 0.73 eV off on average (36% of their size), mostly too low. That missed our marks, but beat predicting no change between like cases. HSE06's isotropic hyperfine couplings were a median of 22% from 9 measured ones. That missed our marks, but beat predicting no change between like cases."], "members": [{"member": "0%: a vacancy of O, 0.6 Å into the amorphous SiO₂ from interface 1, monoclinic HfO₂(001) under amorphous SiO₂ (at O266, which was bonded to one Hf and one Si), from the valence edge of monoclinic HfO₂", "note": "In charge −1 the atoms ended in different forms in HSE06 and r²SCAN, so part of their difference is one of structure.", "HSE06": 5.25, "HISS": 5.65, "r²SCAN": 5.49}, {"member": "100%: a vacancy of O, 0.6 Å into the amorphous SiO₂ from interface 1, monoclinic ZrO₂(001) under amorphous SiO₂ (at O266, which was bonded to one Si and one Zr), from the valence edge of monoclinic ZrO₂", "HISS": 5.61, "r²SCAN": 5.38}]}, {"quantity": "the formation energy of charge −1, in eV, with atoms exchanged with their elements and the Fermi level at the valence edge that each member names", "methods_and_checks": ["Plane-wave PAW DFT, with waves that fade out about a cutoff of 510 eV and end at 561, the one k-point (¼, ¼, ¼) and 0.01 eV of Gaussian smearing. The meta-GGA r²SCAN and the screened hybrid HSE06 each relaxed all the atoms, at a fixed lattice. Each cell is a periodic stack of 200 to 350 atoms or so, and a charge's images are corrected for in a model of layered dielectrics. Each charge has the lowest form that a search found near that site with the charge kept at the defect. Where a level lies outside the stack's gap, one of its charges is only metastable, and may lie several eV over a form that gives its carrier to the bands. A layer's band edges are calculated apart, in the same functional on a k-mesh, and lined up by the potential at its inner atoms. They are the bulk material's, and lack a thin layer's confinement, though a monolayer's are those of the lone sheet. A crystal's have r²SCAN's shift from spin–orbit coupling, which nothing else has, and a glass's lie in the tails of its bands. Against 10 measured levels of dangling bonds at Si and SiC under SiO₂, HSE06 was 0.58 eV off on average (28% of the gap). That failed our check, as it did no better between like cases than predicting no change. On Si its +1/0 levels were on average 0.31 eV too low (28%), and its 0/−1 levels 0.13 eV too high (12%). On SiC those of a C adatom over a second-layer C, which may not be the measured centre, were 2.01 eV too high (62%). Against 46 measured levels of main-group defects in bulk crystals, placed in the middle of such stacks' channels, HSE06 gave a value for 43, and was 0.13 eV off on average (7% of the gap). That missed our marks, but beat predicting no change between like cases. Against 24 measured levels of transition metals placed likewise, HSE06 was 0.18 eV off on average (13% of the gap). That passed our check. Against 9 measured levels in insulators, which are less surely assigned, HSE06 gave a value for 7, and was 0.54 eV off on average (8% of the insulator's calculated gap), mostly too low. That missed our marks, but beat predicting no change between like cases. Against 36 measured valence offsets at insulators, HSE06 was 0.73 eV off on average (36% of their size), mostly too low. That missed our marks, but beat predicting no change between like cases. HSE06's isotropic hyperfine couplings were a median of 22% from 9 measured ones. That missed our marks, but beat predicting no change between like cases."], "members": [{"member": "0%: a vacancy of O, 0.6 Å into the amorphous SiO₂ from interface 1, monoclinic HfO₂(001) under amorphous SiO₂ (at O266, which was bonded to one Hf and one Si), from the valence edge of monoclinic HfO₂", "note": "In charge −1 the atoms ended in different forms in HSE06 and r²SCAN, so part of their difference is one of structure.", "HSE06": 10.8, "HISS": 11.82, "r²SCAN": 10.23}, {"member": "100%: a vacancy of O, 0.6 Å into the amorphous SiO₂ from interface 1, monoclinic ZrO₂(001) under amorphous SiO₂ (at O266, which was bonded to one Si and one Zr), from the valence edge of monoclinic ZrO₂", "HSE06": 10.22, "HISS": 11.17, "r²SCAN": 9.64}], "agreement": {"margin": 0.05, "all methods": {"on_each_member's_sign": {"agree": 2, "disagree": 0}, "on_each_pair's_order": {"agree": 1, "disagree": 0}}, "HISS against HSE06": {"on_each_member's_sign": {"agree": 2, "disagree": 0}, "on_each_pair's_order": {"agree": 1, "disagree": 0}, "mean_difference": 0.985, "mean_absolute_difference_as_percent_of_the_mean_size": 9.4, "mean_absolute_difference_in_changes_between_members_as_percent_of_their_mean_size": 12.1}, "r²SCAN against HSE06": {"on_each_member's_sign": {"agree": 2, "disagree": 0}, "on_each_pair's_order": {"agree": 1, "disagree": 0}, "mean_difference": -0.575, "mean_absolute_difference_as_percent_of_the_mean_size": 5.5, "mean_absolute_difference_in_changes_between_members_as_percent_of_their_mean_size": 1.7}}}, {"quantity": "the formation energy of charge −2, in eV, with atoms exchanged with their elements and the Fermi level at the valence edge that each member names", "methods_and_checks": ["Plane-wave PAW DFT, with waves that fade out about a cutoff of 510 eV and end at 561, the one k-point (¼, ¼, ¼) and 0.01 eV of Gaussian smearing. The meta-GGA r²SCAN and the screened hybrid HSE06 each relaxed all the atoms, at a fixed lattice. Each cell is a periodic stack of 200 to 350 atoms or so, and a charge's images are corrected for in a model of layered dielectrics. Each charge has the lowest form that a search found near that site with the charge kept at the defect. Where a level lies outside the stack's gap, one of its charges is only metastable, and may lie several eV over a form that gives its carrier to the bands. A layer's band edges are calculated apart, in the same functional on a k-mesh, and lined up by the potential at its inner atoms. They are the bulk material's, and lack a thin layer's confinement, though a monolayer's are those of the lone sheet. A crystal's have r²SCAN's shift from spin–orbit coupling, which nothing else has, and a glass's lie in the tails of its bands. Against 10 measured levels of dangling bonds at Si and SiC under SiO₂, HSE06 was 0.58 eV off on average (28% of the gap). That failed our check, as it did no better between like cases than predicting no change. On Si its +1/0 levels were on average 0.31 eV too low (28%), and its 0/−1 levels 0.13 eV too high (12%). On SiC those of a C adatom over a second-layer C, which may not be the measured centre, were 2.01 eV too high (62%). Against 46 measured levels of main-group defects in bulk crystals, placed in the middle of such stacks' channels, HSE06 gave a value for 43, and was 0.13 eV off on average (7% of the gap). That missed our marks, but beat predicting no change between like cases. Against 24 measured levels of transition metals placed likewise, HSE06 was 0.18 eV off on average (13% of the gap). That passed our check. Against 9 measured levels in insulators, which are less surely assigned, HSE06 gave a value for 7, and was 0.54 eV off on average (8% of the insulator's calculated gap), mostly too low. That missed our marks, but beat predicting no change between like cases. Against 36 measured valence offsets at insulators, HSE06 was 0.73 eV off on average (36% of their size), mostly too low. That missed our marks, but beat predicting no change between like cases. HSE06's isotropic hyperfine couplings were a median of 22% from 9 measured ones. That missed our marks, but beat predicting no change between like cases."], "members": [{"member": "0%: a vacancy of O, 0.6 Å into the amorphous SiO₂ from interface 1, monoclinic HfO₂(001) under amorphous SiO₂ (at O266, which was bonded to one Hf and one Si), from the valence edge of monoclinic HfO₂", "note": "In charge −1 the atoms ended in different forms in HSE06 and r²SCAN, so part of their difference is one of structure.", "HSE06": 16.74, "HISS": 18.72, "r²SCAN": 15.31}, {"member": "100%: a vacancy of O, 0.6 Å into the amorphous SiO₂ from interface 1, monoclinic ZrO₂(001) under amorphous SiO₂ (at O266, which was bonded to one Si and one Zr), from the valence edge of monoclinic ZrO₂", "HSE06": 15.84}]}]}